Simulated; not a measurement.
{"formula": "CaCl2·6H2O", "space_group": "P321", "property": "large polarons", "method": {"name": "r²SCAN+rVV10, by Fröhlich's model and Feynman's solution of it, from the band masses, the Born charges and the vibrations at Γ, with the response to a field in r²SCAN", "program": "dft", "known_error": "In our tests on six simple semiconductors and halides, the electrons' coupling lay within 20% of the value that follows from measurements in five (listed by Devreese, arXiv:cond-mat/0004497) and was half of it in CuCl (whose measured phonon we took from memory), and holes, edges of d or f bands and compounds of Pb, Bi or Po weren't tested."}, "notes": ["Masses are in electron masses, at the polar phonons' energy from each band edge, and α is the Fröhlich coupling. The model leaves out short-range forces, which can trap a carrier whatever its α.", "The remaining notes are on the crystal's structure and ground state.", "The gap in r²SCAN+rVV10 is typically 20 to 30% too narrow, by our tests."], "structure": {"cell": {"a": 7.796, "c": 3.835}, "sites": [["Ca", "1a", 0, 0, 0], ["O", "3e", 0.3126, 0, 0], ["O", "3f", 0.7867, 0, 0.5], ["H", "6g", 0.0997, 0.4374, 0.8975], ["H", "6g", 0.1137, 0.7674, 0.4731], ["Cl", "2d", "1/3", "2/3", 0.5659]], "relaxed_in": "r²SCAN+rVV10", "starting_structure": "a measured one from the Crystallography Open Database"}, "values": {"electron_frohlich_coupling": 3.17, "electron_polaron_binding_meV": 164, "electron_polaron_mass_m_e": 0.92, "hole_frohlich_coupling": 8.45, "hole_polaron_binding_meV": null, "hole_polaron_mass_m_e": null, "mean_longitudinal_polar_phonon_meV": 49}, "ground_state": {"method": "r²SCAN+rVV10", "program": "dft", "energy_above_hull_meV_per_atom": 0, "magnetic_order": "none"}, "notes_on_the_results": {"notes": ["ε∞ is 2.44 and ε₀ is 6.76, and 1/ε∞ − 1/ε₀, as a mean over directions, is 0.259. The longitudinal polar modes that screen most lie between 20 and 94 meV. One mean stands for them only roughly.", "Electrons, at Γ: the conductivity mass is 0.47, and α uses ⟨√m⟩² = 0.46. Summed over the polar modes, α is 3.17, and with a mean phonon of 49 meV the length √(ħ/2mω) is 12.9 Å. The polaron is bound by 164 meV, and its mass is 0.92.", "Holes, at Γ: the conductivity mass is 2.2, and α uses ⟨√m⟩² = 3.5. Summed over the polar modes, α is 8.45, and with a mean phonon of 48 meV the length √(ħ/2mω) is 4.8 Å. The polaron is bound by 500 meV, and its mass is 270. With the band's anisotropy, the coupling adds to the polaron's mass, to first order, as α = 14.33 would in a round band. By direction and band, the masses run from about 0.68 to 14 or more, so one mass stands for them only roughly. The polaron's binding and mass count as no value, since so strongly coupled a carrier may well trap itself and hop, which a large polaron's model doesn't describe. Many carriers would lie further from the edge than the band was followed, so the conductivity mass and the polaron's mass are rough.", "Each band within 0.12 eV of an edge is calculated out to 0.4 Å⁻¹ from it, and interpolated smoothly between the calculated directions. The conductivity mass is from the carriers' mean squared speed in those bands, by Boltzmann's weights. Their kT is set to two fifths of the phonons' energy, so that a parabolic band's current would be carried at that energy.", "For the coupling and the range of masses, a band is taken as a parabola in each direction, which understates α and the polaron's mass where it flattens further out. Where it doesn't reach the phonons' energy, the parabola is fitted where it comes nearest to that, and is rough. In the coupling, a split-off band counts by its Boltzmann factor at 300 K, or is left out if it's over 0.04 eV away and flat in some direction. A polaron's mass is the conductivity mass times the factor that Feynman's whole solution gives for the ellipsoid that best fits its band."]}, "run_times": {"this_property": ["r²SCAN+rVV10 finite-difference Γ-point phonons with their ground state (21 atoms, 45 k-points): 48 s on 16 vCPUs (AMD EPYC).", "r²SCAN DFPT permittivity and Born charges with their ground state (21 atoms, 45 k-points, further k-points of its own for the field's response): 8 s on 16 vCPUs (AMD EPYC).", "r²SCAN+rVV10 single point with band energies (21 atoms, 45 k-points, bands at 56 k-points): 9 s on 16 vCPUs (AMD EPYC).", "Together these used 17 vCPU-minutes."]}}